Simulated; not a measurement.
{"material": "amorphous SiO₂/largely crystalline HfO₂ with an oxide layer of 75% Yb and 25% Ba", "family": "dipole layers between amorphous silica and largely crystalline hafnia", "design": {"dopant": "Ba", "codopant": "Yb", "share": 75}, "added_cations_1e14_per_cm2": {"Ba": 1.81, "Yb": 5.44}, "method": "Learned potentials made this structure. NEP89 quenched the two films, and PET-MAD relaxed them, and then, with every mass set to 25 u, melted the middle of the stack at 5000 K, held it at 3200 K for 4.5 ps, cooled it to 1400 K in 9 ps and then to 100 K, and relaxed it. r²SCAN in VASP at 420 eV (PAW, Γ point, dipole correction) then relaxed it for up to 12 steps, towards 0.12 eV/Å. Atoms tagged 0 stayed where the potentials put them, and those tagged 2 moved as one body. A threshold shift is the vacuum step of a blank, which is the same stack with a layer of HfO₂, less this stack's. The learned potential is poor for open 4f shells, so it melted Lu in place of Yb, and only the DFT relaxation tells the two apart. There Yb is trivalent, with its 4f electrons held in the core, so their levels are left out of the gap. Our DFT code has no PAW file of Eu, Gd or Yb with 4f in the core, so VASP calculated these cells. The undoped ones are our DFT code's.", "check_against_measurements": "This method missed its check: for six elements, differences between mean shifts were 0.32 V off, where 0.25 was allowed and predicting no change gives 0.44. That supports a large change's direction, and not its size. The other quantities are unchecked. No measured shift was compared for Ba. No measured shift was compared for Yb.", "limits": "There is no silicon channel, gate metal or fixed charge, and the layer was put at the interface by hand. The potentials have no explicit long-range electrostatics. PET-MAD's energies favour large dipoles more than r²SCAN's do, so it probably exaggerates differences between layers. The slab's free faces can set its gap. The melt's height is fixed by an assumed volume for each oxide, which the added thickness mostly repeats.", "note": "This is one small glass. Its step scatters from glass to glass by 0.6 to 1.2 V, depending on the layer, so only the mean of many is a prediction. A state's shares are of its weight inside VASP's PAW spheres, and another division would give other shares.", "zero_of_the_shifts": "The blank only adds HfO₂ to HfO₂, which should shift nothing, yet its vacuum step lies 0.26 ± 0.05 V from that of the stack with no layer, for an unknown cause. So the zero of these shifts is unsure by about that much, and those from the blank were mostly more negative than the measured ones.", "threshold_shift_of_all_cells_V": {"mean": -0.688, "standard_error": 0.084, "cells": 128, "mean_from_the_stack_with_no_layer": -0.423}, "r2SCAN": {"vacuum_step_hafnia_less_silica_eV": -1.202, "slab_gap_eV": 3.948, "highest_filled_state_shares": {"O": 0.83, "Si": 0.0, "Hf": 0.02, "Yb": 0.16, "Ba": 0.0}, "lowest_empty_state_shares": {"O": 0.24, "Si": 0.0, "Hf": 0.56, "Yb": 0.16, "Ba": 0.04}, "threshold_shift_V": -0.623, "largest_force_left_eV_per_angstrom": 0.463, "dopants": {"Ba": {"effective_coordination_number": 4.89, "oxygen_bond_angstrom": 2.744, "share_of_its_oxygens_on_Si": 0.36, "share_of_its_oxygens_on_Hf": 0.82}, "Yb": {"effective_coordination_number": 5.24, "oxygen_bond_angstrom": 2.207, "share_of_its_oxygens_on_Si": 0.42, "share_of_its_oxygens_on_Hf": 0.71}}, "Si_O_Si_bridges": 41, "oxygens_on_one_Si": 14, "O_O_bonds": 0}, "structure_from_the_learned_potentials": {"cell_angstrom": [10.5, 10.5, 29.0], "elements": "O Si O O O O O O Si Si O O O Si O O O Si O O Si O O O Si Si O Si Si Si Si O O O O O O Si Si O Si O Si O O O O O Si Si O O O Si O O O Si O O Si O Si O O Si Si O O O O O Hf O O O Hf O O O O O O O O O Hf O Hf O O O O O O O Hf O O O O O Hf O Hf O O O Hf O Hf Hf Hf O O O Hf O Hf Hf O O O Hf Hf O Hf O Hf O O Hf O O O Hf O Hf Hf Hf O Hf O O O O Yb O Yb Yb O Yb O Yb O Yb Ba O Ba O O O O", "tags": "1100001100011111010100011011000110001000100101011100010010010101011010002121112222112222121221221112211112122222121211112112212221221111121221111111111111111111111", "positions_angstrom": [[2.132, 5.772, 13.427], [0.672, 1.294, 9.232], [7.84, 9.416, 5.627], [8.157, 5.403, 7.416], [1.144, 0.239, 5.874], [3.814, 4.537, 5.614], [5.852, 9.179, 10.626], [6.536, 0.943, 9.744], [5.002, 1.686, 6.149], [2.759, 5.348, 6.577], [5.724, 2.92, 5.403], [3.742, 10.378, 11.794], [4.037, 10.398, 9.208], [2.925, 10.054, 10.373], [6.312, 4.512, 12.131], [4.525, 7.971, 12.65], [7.448, 3.324, 8.925], [10.185, 3.884, 10.884], [1.737, 1.59, 7.996], [8.338, 6.735, 11.73], [8.158, 5.497, 5.789], [0.932, 2.723, 5.676], [3.029, 6.828, 5.995], [9.429, 4.84, 9.778], [9.561, 7.765, 11.5], [9.995, 9.21, 8.679], [9.557, 8.687, 10.148], [2.196, 4.45, 12.483], [6.322, 9.556, 6.193], [4.019, 7.942, 6.611], [8.679, 4.283, 8.467], [5.178, 5.664, 10.008], [9.199, 3.766, 12.166], [1.177, 5.092, 6.476], [6.14, 9.698, 7.811], [0.122, 8.522, 5.631], [2.506, 8.541, 10.512], [4.744, 5.787, 8.473], [5.435, 4.437, 5.858], [9.903, 0.354, 8.729], [5.097, 4.418, 11.074], [5.652, 0.36, 5.533], [0.051, 3.935, 6.254], [3.696, 4.396, 11.867], [9.838, 3.474, 7.648], [5.156, 3.096, 10.123], [8.956, 8.503, 7.667], [1.628, 0.529, 10.295], [10.0, 8.46, 14.254], [6.146, 2.378, 9.065], [4.578, 7.365, 8.048], [5.369, 8.294, 5.779], [9.338, 4.465, 5.3], [5.042, 9.398, 12.055], [8.583, 6.984, 5.389], [2.973, 9.179, 6.52], [1.159, 4.436, 11.248], [1.333, 9.26, 6.478], [5.412, 1.902, 7.695], [1.832, 3.12, 13.356], [9.041, 8.372, 6.045], [5.942, 10.183, 13.16], [1.845, 1.586, 6.376], [9.392, 8.906, 12.768], [5.596, 4.886, 7.42], [2.013, 2.745, 14.92], [5.642, 10.119, 9.297], [3.397, 1.702, 5.966], [0.444, 7.063, 11.701], [3.217, 5.222, 8.16], [0.969, 8.95, 8.034], [6.674, 5.241, 5.159], [6.531, 7.72, 23.414], [8.313, 4.196, 14.909], [10.487, 5.982, 23.788], [9.076, 5.917, 20.106], [9.696, 7.624, 19.025], [9.116, 2.591, 20.137], [2.429, 9.478, 23.835], [5.234, 9.469, 23.784], [2.748, 4.222, 22.011], [0.028, 4.234, 21.824], [4.862, 9.484, 20.055], [4.498, 7.674, 18.241], [2.43, 5.972, 23.829], [8.004, 0.724, 22.023], [6.53, 0.721, 23.411], [7.676, 9.474, 23.841], [7.911, 5.28, 12.997], [0.035, 0.725, 21.828], [9.272, 9.353, 20.276], [10.48, 2.485, 23.778], [2.754, 0.723, 22.02], [6.394, 5.566, 19.578], [5.285, 7.715, 21.826], [8.006, 7.728, 22.03], [7.732, 2.822, 16.264], [9.949, 6.747, 17.19], [8.318, 4.332, 17.63], [5.277, 4.22, 21.818], [2.424, 2.477, 23.83], [5.845, 3.294, 16.669], [5.371, 0.827, 19.463], [4.571, 5.734, 15.378], [0.349, 0.274, 16.8], [0.036, 7.739, 21.835], [8.894, 1.4, 17.174], [8.0, 4.229, 22.018], [3.868, 5.972, 22.301], [7.671, 2.474, 23.829], [9.118, 5.978, 22.314], [1.28, 4.226, 23.408], [3.73, 9.189, 17.003], [5.283, 0.716, 21.823], [3.624, 2.35, 15.144], [5.233, 5.965, 23.78], [5.876, 7.645, 19.686], [7.126, 1.18, 15.212], [2.823, 6.532, 18.554], [4.117, 4.127, 16.224], [5.229, 2.473, 23.777], [6.018, 9.006, 16.047], [3.965, 6.021, 20.229], [1.286, 7.728, 23.418], [1.281, 0.726, 23.412], [1.93, 9.787, 17.306], [3.87, 9.473, 22.306], [7.676, 5.971, 23.839], [9.114, 2.478, 22.304], [4.672, 0.433, 17.573], [10.486, 9.486, 23.799], [3.864, 2.474, 22.3], [3.912, 2.409, 20.121], [0.996, 1.632, 15.429], [1.126, 8.327, 14.239], [8.007, 4.27, 19.566], [3.496, 4.568, 18.158], [6.526, 4.222, 23.406], [9.221, 0.62, 19.372], [9.122, 9.478, 22.318], [2.754, 7.725, 22.023], [4.885, 4.179, 19.731], [7.074, 6.522, 14.373], [7.49, 7.88, 18.562], [9.62, 6.877, 14.591], [1.96, 4.156, 15.797], [5.282, 7.566, 14.618], [9.598, 9.512, 17.899], [8.256, 6.056, 16.166], [2.243, 7.755, 12.435], [0.507, 1.178, 18.607], [1.162, 6.33, 15.391], [9.502, 9.627, 15.286], [5.092, 0.562, 15.014], [6.406, 2.899, 19.502], [7.708, 9.94, 16.871], [8.238, 0.838, 12.683], [7.212, 0.336, 18.884], [1.232, 3.274, 19.659], [10.434, 2.436, 10.136], [2.55, 7.174, 16.703], [1.12, 6.956, 19.3], [3.757, 9.394, 15.073]]}, "structure_after_r2SCAN": {"cell_angstrom": [10.5, 10.5, 29.0], "elements": "O Si O O O O O O Si Si O O O Si O O O Si O O Si O O O Si Si O Si Si Si Si O O O O O O Si Si O Si O Si O O O O O Si Si O O O Si O O O Si O O Si O Si O O Si Si O O O O O Hf O O O Hf O O O O O O O O O Hf O Hf O O O O O O O Hf O O O O O Hf O Hf O O O Hf O Hf Hf Hf O O O Hf O Hf Hf O O O Hf Hf O Hf O Hf O O Hf O O O Hf O Hf Hf Hf O Hf O O O O Yb O Yb Yb O Yb O Yb O Yb Ba O Ba O O O O", "tags": "1100001100011111010100011011000110001000100101011100010010010101011010002121112222112222121221221112211112122222121211112112212221221111121221111111111111111111111", "positions_angstrom": [[2.172, 5.659, 13.319], [0.706, 1.252, 9.232], [7.84, 9.416, 5.627], [8.157, 5.403, 7.416], [1.144, 0.239, 5.874], [3.814, 4.537, 5.614], [5.897, 9.092, 10.506], [6.594, 0.927, 9.725], [5.002, 1.686, 6.149], [2.759, 5.348, 6.577], [5.724, 2.92, 5.403], [3.792, 10.203, 11.778], [4.084, 10.474, 9.209], [2.981, 9.996, 10.325], [6.434, 4.458, 12.092], [4.711, 7.82, 12.54], [7.448, 3.324, 8.925], [10.276, 3.857, 10.837], [1.737, 1.59, 7.996], [8.497, 6.589, 11.723], [8.158, 5.497, 5.789], [0.932, 2.723, 5.676], [3.029, 6.828, 5.995], [9.475, 4.809, 9.765], [9.67, 7.645, 11.402], [9.995, 9.21, 8.679], [9.526, 8.663, 10.116], [2.306, 4.364, 12.359], [6.322, 9.556, 6.193], [4.019, 7.942, 6.611], [8.679, 4.283, 8.467], [5.254, 5.645, 9.979], [9.359, 3.724, 12.16], [1.177, 5.092, 6.476], [6.14, 9.698, 7.811], [0.122, 8.522, 5.631], [2.624, 8.461, 10.353], [4.744, 5.787, 8.473], [5.435, 4.437, 5.858], [9.903, 0.354, 8.729], [5.215, 4.4, 11.044], [5.652, 0.36, 5.533], [0.051, 3.935, 6.254], [3.815, 4.42, 11.81], [9.838, 3.474, 7.648], [5.186, 3.058, 10.122], [8.956, 8.503, 7.667], [1.658, 0.447, 10.28], [10.26, 8.322, 14.08], [6.166, 2.357, 9.055], [4.578, 7.365, 8.048], [5.369, 8.294, 5.779], [9.338, 4.465, 5.3], [5.157, 9.272, 11.961], [8.583, 6.984, 5.389], [2.973, 9.179, 6.52], [1.28, 4.371, 11.117], [1.333, 9.26, 6.478], [5.412, 1.902, 7.695], [2.032, 2.983, 13.178], [9.041, 8.372, 6.045], [6.134, 10.104, 12.954], [1.845, 1.586, 6.376], [9.566, 8.772, 12.658], [5.596, 4.886, 7.42], [2.303, 2.569, 14.716], [5.675, 10.124, 9.276], [3.397, 1.702, 5.966], [0.614, 7.022, 11.476], [3.217, 5.222, 8.16], [0.969, 8.95, 8.034], [6.674, 5.241, 5.159], [7.297, 7.415, 23.019], [8.373, 3.999, 14.788], [11.253, 5.677, 23.392], [9.781, 5.661, 19.755], [10.42, 7.388, 18.781], [9.81, 2.279, 19.797], [3.195, 9.173, 23.439], [6.0, 9.164, 23.388], [3.513, 3.918, 21.615], [0.794, 3.928, 21.429], [5.279, 9.132, 19.75], [5.074, 7.388, 17.855], [3.196, 5.667, 23.433], [8.769, 0.418, 21.628], [7.295, 0.416, 23.015], [8.441, 9.169, 23.445], [8.036, 5.149, 13.012], [0.8, 0.42, 21.432], [9.887, 9.071, 19.913], [11.245, 2.18, 23.383], [3.519, 0.418, 21.624], [7.099, 5.246, 19.215], [6.05, 7.41, 21.43], [8.772, 7.423, 21.634], [8.0, 2.67, 16.203], [10.562, 6.388, 17.018], [8.927, 4.099, 17.39], [6.043, 3.914, 21.422], [3.189, 2.172, 23.434], [6.149, 3.258, 16.858], [5.872, 0.454, 19.188], [4.893, 5.379, 14.986], [0.722, -0.044, 16.47], [0.802, 7.434, 21.439], [9.201, 1.139, 16.97], [8.766, 3.924, 21.622], [4.634, 5.667, 21.906], [8.436, 2.169, 23.434], [9.884, 5.673, 21.918], [2.046, 3.921, 23.012], [4.117, 8.955, 16.796], [6.049, 0.411, 21.427], [3.928, 2.161, 14.911], [5.998, 5.66, 23.384], [6.426, 7.25, 19.283], [7.349, 1.088, 15.089], [3.422, 6.267, 18.292], [4.434, 3.884, 15.979], [5.994, 2.168, 23.381], [6.262, 8.914, 15.803], [4.778, 5.766, 19.815], [2.051, 7.423, 23.022], [2.046, 0.422, 23.017], [2.277, 9.47, 16.988], [4.635, 9.168, 21.911], [8.441, 5.666, 23.443], [9.879, 2.173, 21.909], [4.995, 0.22, 17.371], [11.251, 9.181, 23.403], [4.63, 2.168, 21.904], [4.628, 2.127, 19.754], [1.322, 1.415, 15.176], [1.39, 8.244, 14.075], [8.721, 3.968, 19.323], [3.89, 4.294, 17.93], [7.291, 3.917, 23.01], [9.644, 0.341, 19.014], [9.888, 9.173, 21.923], [3.52, 7.42, 21.627], [5.625, 3.836, 19.204], [7.357, 6.424, 14.421], [7.977, 7.408, 17.968], [9.917, 6.785, 14.541], [2.28, 3.948, 15.638], [5.5, 7.338, 14.478], [10.014, 9.182, 17.546], [8.616, 6.001, 16.219], [2.425, 7.599, 12.257], [0.921, 0.839, 18.234], [1.477, 6.206, 15.316], [9.766, 9.563, 15.016], [5.359, 0.344, 14.833], [7.167, 2.56, 19.22], [8.079, 9.693, 16.534], [8.487, 0.758, 12.562], [7.648, -0.152, 18.614], [1.982, 2.699, 19.337], [10.471, 2.384, 10.134], [3.079, 6.921, 16.453], [1.832, 6.976, 19.037], [4.03, 9.19, 14.879]]}, "run_times": ["melt and quench of 2 cells with the learned potential PET-MAD, 64 runs (163 atoms): 3,443 to 9,035 s each on 4 vCPUs (AMD EPYC, Intel Xeon).", "r²SCAN relaxation in VASP, 128 runs (163 atoms): 1,469 to 5,126 s each on 16 vCPUs (AMD EPYC, Intel Xeon).", "HSE06 single point in VASP, 4 runs (163 atoms): 1,320 to 2,649 s each on 16 vCPUs (AMD EPYC, Intel Xeon)."]}